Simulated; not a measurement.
{"formula": "AgVO3", "space_group": "Cm", "property": "surface energy and band edges", "of": {"face": "(1 0 0)", "terminations": ["Ag, with O at 0.27 Å and O at 1.10 Å beneath it as cut", "O, with O at 0.89 Å and V at 1.05 Å beneath it as cut"]}, "method": {"name": "r²SCAN on a slab", "program": "dft"}, "notes": ["The slab's two sides differ, so its energy and stress are their means, and any pair of numbers is in the order of the terminations.", "The slab is bare and stoichiometric. A learned potential (PET-OMat) chose its cut.", "The remaining notes are on the crystal's structure and ground state.", "r²SCAN puts Cu's and Ag's filled d levels too high, so such a compound's gap is typically 0.8 to 1.5 eV too narrow, and can close."], "caution": "Some of these results are doubtful; see the notes after them.", "structure": {"cell": {"a": 18.106, "b": 3.553, "c": 8.012, "beta": 104.64}, "sites": [["Ag", "2a", 0, 0, 0], ["Ag", "2a", 0.0988, 0, 0.7311], ["Ag", "2a", 0.2973, 0, 0.9079], ["Ag", "2a", 0.5508, 0, 0.3697], ["V", "2a", 0.2294, 0, 0.4303], ["V", "2a", 0.4205, 0, 0.6383], ["V", "2a", 0.6772, 0, 0.0944], ["V", "2a", 0.8719, 0, 0.3021], ["O", "2a", 0.1428, 0, 0.4645], ["O", "2a", 0.2005, 0, 0.1529], ["O", "2a", 0.2894, 0, 0.6247], ["O", "2a", 0.3601, 0, 0.3651], ["O", "2a", 0.4279, 0, 0.8517], ["O", "2a", 0.5129, 0, 0.6302], ["O", "2a", 0.5852, 0, 0.104], ["O", "2a", 0.6712, 0, 0.8814], ["O", "2a", 0.7389, 0, 0.3607], ["O", "2a", 0.8126, 0, 0.1024], ["O", "2a", 0.8989, 0, 0.575], ["O", "2a", 0.9587, 0, 0.27]], "relaxed_in": "r²SCAN", "starting_structure": "a calculated one from the Materials Project", "slab": {"atoms": 60, "thickness_A": 26.3, "surface_cell": {"a": 3.55, "b": 8.01, "gamma": 90.0}}}, "values": {"mean_surface_energy_J_per_m2": null, "ionisation_energy_eV": null, "electron_affinity_eV": null}, "ground_state": {"method": "r²SCAN", "program": "dft", "energy_above_hull_meV_per_atom": 0, "magnetic_order": "none"}, "notes_on_the_results": {"notes": ["As cut, the slab has an electric field inside, from a polar cut or from charge that passes between its sides, and it wasn't relaxed. Another termination of this face needn't have one. Such a field tilts a slab's levels, and makes its energy depend on its thickness. So its figures are unreliable, and none is given as a value.", "The cut breaks 14.1 V–O (2.35 to 2.57 Å) and 3.5 Ag–O (2.24 Å) bonds per nm², besides 10.5 Ag–O (2.86 to 2.94 Å) contacts, for the two new faces together."], "on_the_method": {"known_error": "None applies, since it gives no value."}}, "run_times": {"this_property": ["The learned potential PET-OMat, first guess at the structure, which DFT may not use (20 atoms): 10 s on 4 vCPUs (Intel Xeon).", "The learned potential PET-OMat, screening and relaxations of candidate slabs, 5 runs: from 2.5 min (at most 128 atoms, 1 face) to 21 min (at most 128 atoms, 16 faces) on 16 vCPUs (AMD EPYC), summing to 36 min.", "r²SCAN single point, 24 runs: from 14 s (20 atoms, 84 k-points) to 7.7 min (100 atoms, 64 k-points, cell with vacuum) on 16 vCPUs (AMD EPYC), summing to 45 min.", "r²SCAN single point, 3 runs (20 atoms): from 25 s (54 k-points) to 34 s (72 k-points) on 4 vCPUs (AMD EPYC), summing to 87 s.", "r²SCAN relaxation in a fixed cell, 6 runs (cell with vacuum): from 58 s (120 atoms, 2 k-points, 8 steps) to 2.4 min (120 atoms, 7 k-points, 7 steps) on 16 vCPUs (AMD EPYC), summing to 9.4 min.", "r²SCAN single point with band energies, 3 runs (cell with vacuum): from 3.8 min (120 atoms, 9 k-points, bands at 20 k-points) to 9.4 min (180 atoms, 6 k-points, bands at 17 k-points) on 16 vCPUs (AMD EPYC), summing to 18 min.", "r²SCAN single point with band energies, 2 runs (20 atoms, bands at 1 k-point): 16 s (36 k-points) and 21 s (60 k-points) on 4 vCPUs (AMD EPYC).", "HSE06 single point with band energies (20 atoms, 60 k-points, bands at 4 k-points): 39 s on 16 vCPUs (AMD EPYC).", "HSE06 single point, 3 runs (cell with vacuum): from 2.5 min (80 atoms, 4 k-points) to 4.2 min (80 atoms, 5 k-points) on 16 vCPUs (AMD EPYC), summing to 10 min.", "Together these used 32 vCPU-hours.", "These runs were for 6 cuts of its faces together."]}}